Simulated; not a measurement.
{"formula": "Fe2GeO4", "space_group": "Fd-3m", "property": "relaxed structure and ground state", "method": {"name": "RPBE", "program": "dft", "in_general": "The crystal is relaxed with density functional theory in a plane-wave PAW code, using RPBE, a GGA functional, with spin. DFT starts from a learned potential's guess (PET-MAD or PET-OMat) where that lies near the starting structure, and from the starting structure too where the guess goes far. A few collinear magnetic orders are tried wherever a moment survives, and the relaxation keeps the starting symmetry unless such an order lowers it. All this is at 0 K, for perfectly ordered crystals, without zero-point energy, spin–orbit coupling, a Hubbard U or long-range dispersion forces.", "caveats": ["The ground state's runs didn't search the filling of the open d or f shell, so a state of lower energy, perhaps with a gap, may have been missed."]}, "caution": "Some of these results are doubtful; see the notes after them.", "values": {"volume_Å3_per_atom": 11.11, "density_g_per_cm3": 5.3, "formation_energy_eV_per_atom": -1.109, "band_gap_eV": 0.0, "magnetic_order": "ferromagnetic", "net_spin_moment_μB_per_formula_unit": 8.01, "largest_atomic_spin_moment_μB": 3.44}, "structure": {"origin_choice": 2, "cell": {"a": 8.538}, "sites": [["Fe", "16c", 0, 0, 0], ["Ge", "8b", 0.375, 0.375, 0.375], ["O", "32e", 0.2522, 0.2522, 0.2522]], "relaxed_in": "RPBE", "starting_structure": "a measured one from the Crystallography Open Database", "before_relaxation": {"space_group": "Fd-3m", "origin_choice": 2, "cell": {"a": 8.413}, "sites": [["Fe", "16c", 0, 0, 0], ["Ge", "8b", 0.375, 0.375, 0.375], ["O", "32e", 0.2534, 0.2534, 0.2534]]}}, "measured": ["Measured at an unlisted temperature: a = 8.413 Å (Welch et al., Mineralogical Magazine, 2001; COD 9009520). The relaxed volume is 4.5% larger. In the measured cell, the relaxed fractional coordinates put every atom within 0.02 Å of its measured place."], "notes_on_the_results": {"notes": ["Relaxed Fe₂GeO₄: space group Fd-3m, 14 atoms in the primitive cell, 11.11 Å³ per atom, 5.30 g/cm³", "Neighbours: Fe has 6 O at 2.15 Å [FeO₆ octahedron]. Ge has 4 O at 1.82 Å [GeO₄ tetrahedron]. O has 1 Ge at 1.82 Å and 3 Fe at 2.15 Å. The shortest Fe–Fe distance is 3.02 Å, Fe–Ge 3.54 Å and Ge–Ge 3.70 Å.", "Formation energy: −1.109 eV per atom, from ferromagnetic bcc Fe (space group Im-3m), Ge (space group Fd-3m) and O₂ molecules.", "Magnetism: undecided, since the lowest states are too close to rank with confidence. One has opposed spins and no net moment, and the results here are for another, which is ferromagnetic, with a net moment of 8.01 μB per formula unit (μ₀M = 1.200 T). The moments within atomic spheres, whose radii are about 0.4 of each atom's shortest bond and so grow with it, are Fe 3.44, O 0.14 μB.", "This is the lowest state found from 14 collinear starts. On the structure relaxed from parallel spins, rougher runs with fewer k-points give the states these energies in meV per Fe, by the share of Fe–Fe pairs that are opposed: parallel, 0; 1/4 at 3.02 Å and half at 5.23 Å, +41; 1/3 at 3.02 Å and 2/3 at 5.23 Å, +61; 2/3 at 3.02 Å and 1/3 at 5.23 Å, +92. With each relaxed and with the full k-points, the best other state lies 1.2 meV per Fe higher. The list leaves out further states, from +118 up.", "The Fe ions lie on a symmetry axis with their d level partly filled. Uniform strains that split it led to no clearly lower state, but no run started from a Jahn–Teller distortion that alternates from ion to ion. So RPBE could have missed a gap that needs such a distortion, or an order of the orbitals or charges.", "Band gap (RPBE): none, so it is a metal. The density of states at the Fermi level, averaged over about 0.1 eV, is 0.56 per eV per atom. Its spin polarisation is 99%, in favour of the minority spin. It isn't a half-metal: the majority spin has a gap of 0.84 eV, but the Fermi level lies 0.26 eV above it."]}, "run_times": {"this_calculation": ["RPBE single point, 19 runs: from 6 s (14 atoms, 5×5×5 k-mesh, light settings) to 32 s (28 atoms, 64 k-points, spin-polarised, light settings) on 4 vCPUs (Intel Xeon), summing to 4.2 min.", "RPBE single point (28 atoms, 196 k-points, spin-polarised): 19 s on 16 vCPUs (AMD EPYC).", "RPBE relaxation, 3 runs (spin-polarised): from 10 s (14 atoms, 7×7×7 k-mesh, 5 steps) to 22 s (28 atoms, 108 k-points, 10 steps) on 16 vCPUs (AMD EPYC), summing to 46 s.", "RPBE single point with band energies (14 atoms, 8×8×8 k-mesh, bands at 68 k-points, spin-polarised): 7 s on 16 vCPUs (AMD EPYC).", "RPBE single point with band energies (14 atoms, 8×8×8 k-mesh, bands at 2 k-points, spin-polarised): 8 s on 4 vCPUs (Intel Xeon).", "Together these used 37 vCPU-minutes."]}}